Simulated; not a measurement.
{"molecule": "SiCpMe2", "what": "The cross section and rate for the ionisation of (cyclopentadienyl)dimethylsilicon by electrons, with its polarisability, in the gas", "formula": "C7H11Si", "ligands": {"Cp": "cyclopentadienyl", "Me": "methyl"}, "about": "Each species is calculated as one molecule in vacuum, in its lowest form found. Molecules are chosen to fill series, and some have never been made.", "series": ["The ions of MCpMe2, in the gas", "The ions of SiMe2X, in the gas", "The ions of SiCpX2, in the gas", "The ions of SiCpMeₙ, in the gas"], "method": {"structure": "The lowest form found of the neutral, a doublet, from starts that the learned potential OrbMol-v2 proposed. It was relaxed in ωB97X-D3(BJ), in PySCF.", "cross_section": "The binary-encounter-Bethe (BEB) model of Kim and Rudd (Phys. Rev. A 50, 3954), a formula with no fitted constant, on the binding and kinetic energies of Hartree–Fock orbitals from PySCF 2.15.1. Those are in def2-TZVP. The level with the largest share (96%) of the orbital that ωB97X-D3(BJ)'s ion lacks is moved to ωB97M-V's vertical ionisation energy, as is any that lies above that, and the others keep Hartree–Fock's energies, which are often too deep. The rates depend strongly on those levels, so they're rougher than the peak. It's the total over all the ions that a collision gives, but leaves out excitation followed by autoionisation. Orbitals of like energies are listed together. Atoms beyond Ne have that basis uncontracted, and SBKJC core potentials, after Huo and Kim (Chem. Phys. Lett. 319, 576). Ionisation from those cores is left out.", "on_G₀W₀'s_levels": "The same sum, on ωB97X-D3(BJ)'s orbitals in that basis, with their binding energies from PySCF's G₀W₀ (density-fitted, by analytic continuation), and with no level moved. Each estimates a band of the photoelectron spectrum, without spin–orbit coupling, though beyond about 20 eV a real band often breaks up into satellites. Levels that DFT puts deeper than 40 eV only keep DFT's energies, and are marked so. A level's make-up is Löwdin's, in the free atoms' orbitals. Each spin has levels of its own, which only roughly stand for the ion's multiplets.", "dipole_and_polarisability": "ωB97M-V without its VV10 term, in PySCF, with all electrons in x2c-TZVPPall and diffuse functions. The polarisability is the electronic part alone, from the dipole in small static fields."}, "checks_against_measurements": ["On 13 measured peak cross sections of main-group molecules (etchants, CO2 and halides of Si, Ga, Ge and Sn), BEB on Hartree–Fock's levels is off by a mean of 1.54 Å² (20.6%), and it misses the limits that were set beforehand (20% in values, 50% in their differences, and 85% of those with the right sign). Its mean signed error is -9.8%, and its largest is 3.71 Å². Its differences between related molecules are 38% off, and 10 of the 11 that are clearly not zero have the right sign. On those 13, BEB on G₀W₀'s levels is off by 22.7%, and misses the limits too. On 7 more (alcohols, oxides of nitrogen and C2H2), which are too few to judge, the two are off by 12.5% and 20.6%, or 16.1% and 19.5% with a rough value for SiMe4.", "The rates, and the cross sections away from the peak, aren't checked.", "On 240 measured photoelectron bands up to 20 eV, of 50 small closed-shell molecules with no metal (matched in order), G₀W₀ is off by a mean of 0.24 eV (1.6%) and at most 1.0 eV, which passes the limit of 3% that was set beforehand. On 58 measured first bands of closed shells, many with heavy atoms, G₀W₀ is off by a mean of 0.15 eV (1.3%) and at most 0.5 eV, which passes the limit of 3% that was set beforehand. Radicals' aren't checked.", "On 16 measured polarisabilities (of hydrides, halides, three metallocenes and OsO4), ωB97M-V is off by a mean of 0.31 Å³ (3.6%), which passes the limit of 6% that was set beforehand, as do its trends. It had no case like this one, so this counts as unchecked."], "vertical_ionisation_energy_eV": {"ωB97M-V": 6.98, "PBE0-D3(BJ)": 7.1, "r²SCAN-D4": 7.11, "B2GP-PLYP-D3(BJ)": 7.04, "CCSD(T)": 7.12}, "Hartree–Fock_orbitals_[binding_eV,kinetic_eV,electrons]": [[8.1, 19.6, 1, "moved to the ionisation energy"], [8.7, 30.0, 2], [10.2, 28.8, 1], [10.5, 28.2, 1], [11.7, 28.3, 1], [11.9, 28.4, 1], [13.0, 29.4, 2], [13.8, 34.7, 2], [14.1, 35.2, 2], [14.4, 30.6, 2], [14.7, 26.8, 3], [15.0, 27.8, 2], [15.1, 32.0, 2], [15.4, 23.9, 3], [16.7, 20.8, 1], [17.3, 20.2, 1], [18.8, 25.7, 2], [19.8, 34.5, 2], [20.3, 35.1, 2], [25.1, 33.1, 2], [25.4, 36.8, 2], [26.2, 37.0, 4], [31.3, 37.9, 2], [305.2, 435.9, 14]], "BEB_cross_section_Å²": {"8 eV": 0.215, "10 eV": 0.883, "12 eV": 1.84, "15 eV": 3.68, "20 eV": 8.07, "30 eV": 14.4, "50 eV": 19.5, "70 eV": 20.3, "100 eV": 19.5, "200 eV": 15.2, "500 eV": 8.77, "1000 eV": 5.28}, "its_peak": {"eV": 70, "Å²": 20.3}, "BEB_rate_coefficient_for_Maxwellian_electrons_m³_per_s": {"kT = 2 eV": {"value": 1.1e-15, "with_the_methods'_highest_and_lowest_ionisation_energies": [1e-15, 1.1e-15]}, "kT = 3 eV": {"value": 6.2e-15, "with_the_methods'_highest_and_lowest_ionisation_energies": [6e-15, 6.2e-15]}, "kT = 5 eV": {"value": 3.3e-14, "with_the_methods'_highest_and_lowest_ionisation_energies": [3.2e-14, 3.3e-14]}, "kT = 10 eV": {"value": 1.5e-13, "with_the_methods'_highest_and_lowest_ionisation_energies": [1.5e-13, 1.5e-13]}}, "on_G₀W₀'s_levels": {"G₀W₀_levels_[binding_eV,kinetic_eV,electrons,make-up]": [[7.4, 20.4, 1, "59% Si 3p, 21% C 2p"], [8.4, 30.8, 2, "95% C 2p"], [9.7, 29.8, 1, "82% C 2p"], [9.9, 29.4, 1, "80% C 2p"], [11.1, 29.2, 2, "69% C 2p"], [12.0, 31.0, 2, "80% C 2p"], [12.8, 35.8, 4, "76% C 2p"], [13.4, 30.9, 2, "68% C 2p, 28% H 1s"], [13.7, 33.9, 1, "68% C 2p, 29% H 1s"], [13.9, 29.3, 4, "64% C 2p, 32% H 1s"], [14.0, 28.0, 1, "64% C 2p, 30% H 1s"], [14.4, 24.2, 4, "61% C 2p, 30% H 1s"], [15.3, 21.2, 1, "65% C 2p"], [15.7, 21.1, 1, "61% C 2p, 21% Si 3s"], [17.1, 26.0, 2, "59% C 2p, 28% H 1s"], [17.8, 35.6, 3, "49% C 2p, 25% C 2s"], [18.1, 35.5, 1, "46% C 2p, 26% C 2s"], [22.1, 34.1, 2, "52% C 2s, 37% H 1s"], [22.1, 37.7, 2, "53% C 2s, 22% H 1s"], [22.4, 42.7, 2, "56% C 2s, 29% C 2p"], [22.8, 31.8, 2, "50% C 2s, 24% H 1s"], [26.4, 38.3, 2, "66% C 2s, 22% C 2p"], [279.4, 435.4, 14, "99% C 1s", "DFT's"]], "BEB_cross_section_Å²": {"8 eV": 0.0977, "10 eV": 0.806, "12 eV": 1.91, "15 eV": 4.44, "20 eV": 9.58, "30 eV": 16.7, "50 eV": 22.0, "70 eV": 22.8, "100 eV": 21.7, "200 eV": 16.7, "500 eV": 9.6, "1000 eV": 5.77}, "its_peak": {"eV": 68, "Å²": 22.8}, "BEB_rate_coefficient_for_Maxwellian_electrons_m³_per_s": {"kT = 2 eV": 1.1e-15, "kT = 3 eV": 6.8e-15, "kT = 5 eV": 3.7e-14, "kT = 10 eV": 1.7e-13}, "agreement": "Its first level, at 7.44 eV, is 7% above ωB97M-V's vertical ionisation energy. Its peak is 12% above that on Hartree–Fock's levels, and its rate at kT = 3 eV is 9% above theirs."}, "in_ωB97M-V": {"dipole_moment_D": 0.75, "mean_polarisability_Å³": 17.0}, "atoms_in_ωB97X-D3(BJ)_Å": "Si 0.000 0.000 0.000; C 1.257 2.380 0.676; C 1.438 0.917 0.893; C 1.180 0.740 2.351; C 0.778 1.929 2.875; C 0.828 2.949 1.833; H 1.397 2.878 -0.286; H 2.372 0.476 0.507; H 1.261 -0.212 2.879; H 0.468 2.103 3.908; H 0.558 3.998 1.971; C -1.663 0.701 0.509; H -1.753 1.762 0.236; H -1.792 0.617 1.601; H -2.476 0.144 0.019; C 0.101 -1.836 0.395; H 1.101 -2.242 0.177; H -0.117 -2.012 1.463; H -0.633 -2.406 -0.196", "run_times": ["ωB97X-D3(BJ) relaxations of a neutral species, with its vibrations, and its single points in four functionals and with spin–orbit coupling, and its ions at that structure, its Hartree–Fock orbitals and its dipole in small fields, in PySCF (19 atoms): 948 s on 8 vCPUs (AMD EPYC).", "ωB97X-D3(BJ) single points of a neutral and its cation, with the neutral's Hartree–Fock orbitals and G0W0 levels, in PySCF (19 atoms): 197 s on 8 vCPUs (AMD EPYC)."]}